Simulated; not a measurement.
{"material": "amorphous Sc₀.₈Ba₀.₂O₁.₄ on GaN", "family": "amorphous insulators on GaN and silicon carbide", "design": {"channel": "GaN", "host": "Sc", "guest": "Ba", "share": 0.2, "nitrogen": 0}, "what": "one periodic stack of amorphous Sc₀.₈Ba₀.₂O₁.₄ and GaN(0001), with two interfaces", "formula": "Ba9Ga120Sc36H18N120O72", "method": "Quenched from the melt with the learned potential PET-MAD, and partly relaxed in r²SCAN with the channel's inner planes held. The barriers use this stack's line-up, HSE06 edges for the channel, and dielectric-dependent PBE0 edges for the vibrating glass. The channel is two mirrored halves, whose backs are capped with hydrogen and face each other across a gap.", "check_against_measurements": {"summary": "Barriers for holes were compared with 18 photoemission values from three groups, mostly of simple oxides on GaN. A change of insulator within one group's values was 0.63 eV off, against 1.03 eV for predicting no change, but among the metal oxides alone it was hardly better than predicting no change. Barriers for electrons failed the same check (1.6 eV off, no better than no change), and oxynitrides, the interface's own dipole and the other properties are unchecked.", "properties": {"barrier for holes": {"bar": "missed, with an error in a change of 0.63 eV, where 0.5 was allowed and predicting no change gives 1.03", "least_change_taken_as_resolved": "0.65 eV"}}, "failed": {"barrier for electrons": "an error in a change of 1.63 eV, against a bar of 0.50 and 1.60 for predicting no change"}}, "known_limit": "Against 12 measured cases on GaN and SiC, ten of this method's conduction edges were within about 0.8 eV, as often high as low. MgO's was about 3 eV too low, and that of an oxide of Al and Ti 1.5 eV too high. So a change in the barrier for electrons between insulators was no better than predicting none.", "caveats": ["By our own rule, a cell is partly crystallised if its cations' strongest Bragg peak is over half a perfect crystal's. Glassy ones have 0.15 to 0.4 of it, and some lie between.", "The hybrid's gaps of these glasses can miss those of real films by about 2 eV either way. Silica's is 9.9 eV against a measured 8.9 (Afanas'ev and Stesmans, 2000), and MgO's barriers on GaN are 2.3 eV for holes and 0.1 for electrons, against a measured 1.2 and 2.8 (Supardan and colleagues, 2019)."], "quench_ps": 13.8, "partly_crystallised": false, "strongest_bragg_peak_of_the_cations": 0.218, "barriers_ev": {"electrons": 1.833, "holes": 0.619}, "r2scan_gap_at_one_k_point_ev": 2.172, "largest_force_left_ev_angstrom": 0.027, "structure_from_learned_potential": {"lattice_angstrom": [[9.567, 5.524, 0.0], [-9.567, 5.524, 0.0], [0.0, 0.0, 49.416]], "sites_fractional": [["Ga", 0.0035, 0.5064, 0.5685], ["Ga", 0.1704, 0.8377, 0.5687], ["Ga", 0.002, 0.0024, 0.5671], ["Ga", 0.1708, 0.3401, 0.5685], ["Ga", 0.3351, 0.6688, 0.5689], ["Ga", 0.3379, 0.1712, 0.5568], ["Ga", 0.5041, 0.5079, 0.5688], ["Ga", 0.6695, 0.8393, 0.569], ["Ga", 0.5063, 0.0092, 0.5693], ["Ga", 0.6747, 0.341, 0.5696], ["Ga", 0.8353, 0.6705, 0.5683], ["Ga", 0.8368, 0.1729, 0.5684], ["N", 0.1703, 0.6719, 0.5553], ["N", 0.3379, 0.0031, 0.554], ["N", 0.1689, 0.1714, 0.5545], ["N", 0.337, 0.503, 0.5546], ["N", 0.5023, 0.8394, 0.5561], ["N", 0.5065, 0.3407, 0.5553], ["N", 0.6698, 0.6725, 0.5552], ["N", 0.8363, 0.0058, 0.555], ["N", 0.6715, 0.1738, 0.5552], ["N", 0.8367, 0.5059, 0.5548], ["N", 0.0025, 0.8362, 0.5548], ["N", 0.0037, 0.3381, 0.5552], ["Ga", 0.167, 0.6667, 0.5158], ["Ga", 0.3338, 0.9964, 0.5142], ["Ga", 0.1635, 0.1673, 0.5141], ["Ga", 0.3338, 0.5006, 0.5155], ["Ga", 0.5004, 0.8338, 0.5161], ["Ga", 0.5052, 0.3384, 0.5145], ["Ga", 0.6677, 0.6681, 0.5156], ["Ga", 0.8327, 0.0005, 0.5155], ["Ga", 0.6674, 0.1675, 0.5157], ["Ga", 0.8343, 0.501, 0.5156], ["Ga", 0.0001, 0.8329, 0.5155], ["Ga", 0.9999, 0.334, 0.5156], ["N", 0.0, 0.5, 0.5023], ["N", 0.1667, 0.8333, 0.5023], ["N", 0.0, 0.0, 0.5023], ["N", 0.1667, 0.3333, 0.5023], ["N", 0.3333, 0.6667, 0.5023], ["N", 0.3333, 0.1667, 0.5023], ["N", 0.5, 0.5, 0.5023], ["N", 0.6667, 0.8333, 0.5023], ["N", 0.5, 0.0, 0.5023], ["N", 0.6667, 0.3333, 0.5023], ["N", 0.8333, 0.6667, 0.5023], ["N", 0.8333, 0.1667, 0.5023], ["Ga", 0.0, 0.5, 0.4627], ["Ga", 0.1667, 0.8333, 0.4627], ["Ga", 0.0, 0.0, 0.4627], ["Ga", 0.1667, 0.3333, 0.4627], ["Ga", 0.3333, 0.6667, 0.4627], ["Ga", 0.3333, 0.1667, 0.4627], ["Ga", 0.5, 0.5, 0.4627], ["Ga", 0.6667, 0.8333, 0.4627], ["Ga", 0.5, 0.0, 0.4627], ["Ga", 0.6667, 0.3333, 0.4627], ["Ga", 0.8333, 0.6667, 0.4627], ["Ga", 0.8333, 0.1667, 0.4627], ["N", 0.1667, 0.6667, 0.4497], ["N", 0.3333, 1.0, 0.4497], ["N", 0.1667, 0.1667, 0.4497], ["N", 0.3333, 0.5, 0.4497], ["N", 0.5, 0.8333, 0.4497], ["N", 0.5, 0.3333, 0.4497], ["N", 0.6667, 0.6667, 0.4497], ["N", 0.8333, 1.0, 0.4497], ["N", 0.6667, 0.1667, 0.4497], ["N", 0.8333, 0.5, 0.4497], ["N", 0.0, 0.8333, 0.4497], ["N", 1.0, 0.3333, 0.4497], ["Ga", 0.1667, 0.6667, 0.4101], ["Ga", 0.3333, 1.0, 0.4101], ["Ga", 0.1667, 0.1667, 0.4101], ["Ga", 0.3333, 0.5, 0.4101], ["Ga", 0.5, 0.8333, 0.4101], ["Ga", 0.5, 0.3333, 0.4101], ["Ga", 0.6667, 0.6667, 0.4101], ["Ga", 0.8333, 1.0, 0.4101], ["Ga", 0.6667, 0.1667, 0.4101], ["Ga", 0.8333, 0.5, 0.4101], ["Ga", 0.0, 0.8333, 0.4101], ["Ga", 1.0, 0.3333, 0.4101], ["N", 0.0, 0.5, 0.3972], ["N", 0.1667, 0.8333, 0.3972], ["N", 0.0, 0.0, 0.3972], ["N", 0.1667, 0.3333, 0.3972], ["N", 0.3333, 0.6667, 0.3972], ["N", 0.3333, 0.1667, 0.3972], ["N", 0.5, 0.5, 0.3972], ["N", 0.6667, 0.8333, 0.3972], ["N", 0.5, 0.0, 0.3972], ["N", 0.6667, 0.3333, 0.3972], ["N", 0.8333, 0.6667, 0.3972], ["N", 0.8333, 0.1667, 0.3972], ["Ga", 0.0, 0.5, 0.3576], ["Ga", 0.1667, 0.8333, 0.3576], ["Ga", 0.0, 0.0, 0.3576], ["Ga", 0.1667, 0.3333, 0.3576], ["Ga", 0.3333, 0.6667, 0.3576], ["Ga", 0.3333, 0.1667, 0.3576], ["Ga", 0.5, 0.5, 0.3576], ["Ga", 0.6667, 0.8333, 0.3576], ["Ga", 0.5, 0.0, 0.3576], ["Ga", 0.6667, 0.3333, 0.3576], ["Ga", 0.8333, 0.6667, 0.3576], ["Ga", 0.8333, 0.1667, 0.3576], ["N", 0.1667, 0.6667, 0.3446], ["N", 0.3333, 1.0, 0.3446], ["N", 0.1667, 0.1667, 0.3446], ["N", 0.3333, 0.5, 0.3446], ["N", 0.5, 0.8333, 0.3446], ["N", 0.5, 0.3333, 0.3446], ["N", 0.6667, 0.6667, 0.3446], ["N", 0.8333, 1.0, 0.3446], ["N", 0.6667, 0.1667, 0.3446], ["N", 0.8333, 0.5, 0.3446], ["N", 0.0, 0.8333, 0.3446], ["N", 1.0, 0.3333, 0.3446], ["H", 0.3333, 1.0, 0.324], ["H", 0.1667, 0.1667, 0.324], ["H", 0.3333, 0.5, 0.324], ["H", 0.5, 0.8333, 0.324], ["H", 0.6667, 0.6667, 0.324], ["H", 0.6667, 0.1667, 0.324], ["H", 0.8333, 0.5, 0.324], ["H", 0.0, 0.8333, 0.324], ["H", 1.0, 0.3333, 0.324], ["Ga", 0.0032, 0.502, 0.9978], ["Ga", 0.1695, 0.8363, 0.9998], ["Ga", 0.9994, 0.9989, 0.0005], ["Ga", 0.166, 0.3317, 0.0066], ["Ga", 0.3356, 0.6699, 0.0067], ["Ga", 0.3336, 0.1642, 0.9975], ["Ga", 0.5061, 0.5015, 0.9982], ["Ga", 0.6727, 0.8362, 0.9967], ["Ga", 0.5018, 0.0031, 0.9992], ["Ga", 0.6705, 0.3348, 0.9997], ["Ga", 0.8343, 0.666, 0.9992], ["Ga", 0.8309, 0.1644, 0.9996], ["N", 0.1676, 0.6673, 0.013], ["N", 0.3349, 0.0018, 0.0131], ["N", 0.1695, 0.1668, 0.0128], ["N", 0.3355, 0.5006, 0.0124], ["N", 0.5045, 0.8353, 0.0121], ["N", 0.5004, 0.3321, 0.012], ["N", 0.668, 0.6687, 0.0121], ["N", 0.834, 0.0006, 0.0133], ["N", 0.6676, 0.1682, 0.0133], ["N", 0.837, 0.5002, 0.0127], ["N", 0.0012, 0.8328, 0.0132], ["N", 0.0001, 0.3342, 0.0125], ["Ga", 0.1646, 0.6668, 0.053], ["Ga", 0.3338, 0.0006, 0.0522], ["Ga", 0.1674, 0.1643, 0.0531], ["Ga", 0.3356, 0.5001, 0.0537], ["Ga", 0.5037, 0.8364, 0.0527], ["Ga", 0.5002, 0.3326, 0.0517], ["Ga", 0.6675, 0.6677, 0.0516], ["Ga", 0.8331, 0.9997, 0.0523], ["Ga", 0.6667, 0.1673, 0.0524], ["Ga", 0.8333, 0.5001, 0.0521], ["Ga", 0.9997, 0.8326, 0.0524], ["Ga", 0.9976, 0.3333, 0.0528], ["N", 0.0, 0.5, 0.0655], ["N", 0.1667, 0.8333, 0.0655], ["N", 0.0, 0.0, 0.0655], ["N", 0.1667, 0.3333, 0.0655], ["N", 0.3333, 0.6667, 0.0655], ["N", 0.3333, 0.1667, 0.0655], ["N", 0.5, 0.5, 0.0655], ["N", 0.6667, 0.8333, 0.0655], ["N", 0.5, 0.0, 0.0655], ["N", 0.6667, 0.3333, 0.0655], ["N", 0.8333, 0.6667, 0.0655], ["N", 0.8333, 0.1667, 0.0655], ["Ga", 0.0, 0.5, 0.1051], ["Ga", 0.1667, 0.8333, 0.1051], ["Ga", 0.0, 0.0, 0.1051], ["Ga", 0.1667, 0.3333, 0.1051], ["Ga", 0.3333, 0.6667, 0.1051], ["Ga", 0.3333, 0.1667, 0.1051], ["Ga", 0.5, 0.5, 0.1051], ["Ga", 0.6667, 0.8333, 0.1051], ["Ga", 0.5, 0.0, 0.1051], ["Ga", 0.6667, 0.3333, 0.1051], ["Ga", 0.8333, 0.6667, 0.1051], ["Ga", 0.8333, 0.1667, 0.1051], ["N", 0.1667, 0.6667, 0.1181], ["N", 0.3333, 1.0, 0.1181], ["N", 0.1667, 0.1667, 0.1181], ["N", 0.3333, 0.5, 0.1181], ["N", 0.5, 0.8333, 0.1181], ["N", 0.5, 0.3333, 0.1181], ["N", 0.6667, 0.6667, 0.1181], ["N", 0.8333, 1.0, 0.1181], ["N", 0.6667, 0.1667, 0.1181], ["N", 0.8333, 0.5, 0.1181], ["N", 0.0, 0.8333, 0.1181], ["N", 1.0, 0.3333, 0.1181], ["Ga", 0.1667, 0.6667, 0.1577], ["Ga", 0.3333, 1.0, 0.1577], ["Ga", 0.1667, 0.1667, 0.1577], ["Ga", 0.3333, 0.5, 0.1577], ["Ga", 0.5, 0.8333, 0.1577], ["Ga", 0.5, 0.3333, 0.1577], ["Ga", 0.6667, 0.6667, 0.1577], ["Ga", 0.8333, 1.0, 0.1577], ["Ga", 0.6667, 0.1667, 0.1577], ["Ga", 0.8333, 0.5, 0.1577], ["Ga", 0.0, 0.8333, 0.1577], ["Ga", 1.0, 0.3333, 0.1577], ["N", 0.0, 0.5, 0.1706], ["N", 0.1667, 0.8333, 0.1706], ["N", 0.0, 0.0, 0.1706], ["N", 0.1667, 0.3333, 0.1706], ["N", 0.3333, 0.6667, 0.1706], ["N", 0.3333, 0.1667, 0.1706], ["N", 0.5, 0.5, 0.1706], ["N", 0.6667, 0.8333, 0.1706], ["N", 0.5, 0.0, 0.1706], ["N", 0.6667, 0.3333, 0.1706], ["N", 0.8333, 0.6667, 0.1706], ["N", 0.8333, 0.1667, 0.1706], ["Ga", 0.0, 0.5, 0.2102], ["Ga", 0.1667, 0.8333, 0.2102], ["Ga", 0.0, 0.0, 0.2102], ["Ga", 0.1667, 0.3333, 0.2102], ["Ga", 0.3333, 0.6667, 0.2102], ["Ga", 0.3333, 0.1667, 0.2102], ["Ga", 0.5, 0.5, 0.2102], ["Ga", 0.6667, 0.8333, 0.2102], ["Ga", 0.5, 0.0, 0.2102], ["Ga", 0.6667, 0.3333, 0.2102], ["Ga", 0.8333, 0.6667, 0.2102], ["Ga", 0.8333, 0.1667, 0.2102], ["N", 0.1667, 0.6667, 0.2232], ["N", 0.3333, 1.0, 0.2232], ["N", 0.1667, 0.1667, 0.2232], ["N", 0.3333, 0.5, 0.2232], ["N", 0.5, 0.8333, 0.2232], ["N", 0.5, 0.3333, 0.2232], ["N", 0.6667, 0.6667, 0.2232], ["N", 0.8333, 1.0, 0.2232], ["N", 0.6667, 0.1667, 0.2232], ["N", 0.8333, 0.5, 0.2232], ["N", 0.0, 0.8333, 0.2232], ["N", 1.0, 0.3333, 0.2232], ["H", 0.3333, 1.0, 0.2438], ["H", 0.1667, 0.1667, 0.2438], ["H", 0.3333, 0.5, 0.2438], ["H", 0.5, 0.8333, 0.2438], ["H", 0.6667, 0.6667, 0.2438], ["H", 0.6667, 0.1667, 0.2438], ["H", 0.8333, 0.5, 0.2438], ["H", 0.0, 0.8333, 0.2438], ["H", 1.0, 0.3333, 0.2438], ["O", 0.7961, 0.7025, 0.8675], ["Sc", 0.0083, 0.8371, 0.9435], ["Sc", 0.3374, 0.9757, 0.9365], ["O", 0.5013, 0.659, 0.6517], ["Sc", 0.8675, 0.5057, 0.941], ["O", 0.5498, 0.7853, 0.8709], ["O", 0.3298, 0.1634, 0.9601], ["Sc", 0.7183, 0.039, 0.7404], ["O", 0.6891, 0.8501, 0.6063], ["O", 0.1821, 0.8692, 0.6049], ["O", 0.7802, 0.4417, 0.8352], ["O", 0.0088, 0.0071, 0.6044], ["Ba", 0.7009, 0.2301, 0.8026], ["O", 0.0002, 0.1986, 0.9205], ["Sc", 0.2465, 0.9569, 0.8469], ["O", 0.3458, 0.3448, 0.6544], ["O", 0.6779, 0.3544, 0.7655], ["Sc", 0.6959, 0.7848, 0.848], ["Sc", 0.9872, 0.832, 0.8866], ["O", 0.1736, 0.3415, 0.6058], ["O", 0.4889, 0.4008, 0.9081], ["O", 0.0003, 0.9976, 0.9636], ["Sc", 0.8107, 0.378, 0.736], ["Sc", 0.6661, 0.1619, 0.9398], ["O", 0.8873, 0.885, 0.9149], ["O", 0.8317, 0.2279, 0.7587], ["Sc", 0.1151, 0.8273, 0.6803], ["Sc", 0.2673, 0.1008, 0.72], ["O", 0.6864, 0.3549, 0.6065], ["O", 0.1201, 0.1296, 0.7024], ["O", 0.9842, 0.3903, 0.7098], ["Sc", 0.8578, 0.0178, 0.941], ["Sc", 0.5327, 0.114, 0.6905], ["O", 0.0442, 0.0848, 0.7984], ["O", 0.2706, 0.1918, 0.7551], ["O", 0.8454, 0.8588, 0.6495], ["Sc", 0.3423, 0.5032, 0.6275], ["O", 0.566, 0.5286, 0.7023], ["O", 0.0033, 0.685, 0.6528], ["O", 0.9718, 0.1655, 0.6578], ["O", 0.9914, 0.4967, 0.6055], ["Ba", 0.6107, 0.3156, 0.877], ["O", 0.1108, 0.0261, 0.8608], ["O", 0.1634, 0.9415, 0.9128], ["O", 0.7105, 0.2649, 0.7049], ["O", 0.5302, 0.9958, 0.7268], ["O", 0.6548, 0.0708, 0.6633], ["Sc", 0.1633, 0.544, 0.6948], ["Ba", 0.2056, 0.1909, 0.9058], ["O", 0.4503, 0.2423, 0.7062], ["Sc", 0.8502, 0.8948, 0.7922], ["O", 0.4413, 0.0246, 0.8612], ["O", 0.9794, 0.8389, 0.7726], ["Sc", 0.0059, 0.7559, 0.7387], ["Sc", 0.6708, 0.6822, 0.6294], ["Sc", 0.1749, 0.0206, 0.7799], ["O", 0.8549, 0.0888, 0.71], ["O", 0.3193, 0.9602, 0.6923], ["Sc", 0.6627, 0.1893, 0.63], ["Sc", 0.8461, 0.2316, 0.6833], ["O", 0.1771, 0.8472, 0.9631], ["Sc", 0.8461, 0.5142, 0.631], ["Ba", 0.3966, 0.837, 0.6389], ["O", 0.2557, 0.4366, 0.7068], ["Sc", 0.9141, 0.9769, 0.6874], ["O", 0.1669, 0.4635, 0.6561], ["Ba", 0.1494, 0.6324, 0.8963], ["Ba", 0.6109, 0.6744, 0.9212], ["O", 0.4986, 0.4904, 0.9619], ["Sc", 0.8595, 0.0148, 0.6257], ["Sc", 0.0151, 0.8414, 0.6261], ["O", 0.5021, 0.1569, 0.9196], ["O", 0.2176, 0.9262, 0.7447], ["Sc", 0.774, 0.653, 0.6942], ["O", 0.0732, 0.7565, 0.8546], ["O", 0.7157, 0.8005, 0.6979], ["O", 0.817, 0.9694, 0.8322], ["O", 0.5098, 0.5192, 0.606], ["O", 0.8154, 0.1547, 0.9631], ["O", 0.7062, 0.0565, 0.9075], ["Sc", 0.5183, 0.3745, 0.6736], ["O", 0.5103, 0.0422, 0.6057], ["O", 0.1393, 0.9737, 0.6544], ["Sc", 0.8918, 0.2252, 0.8944], ["O", 0.8286, 0.5774, 0.7275], ["O", 0.7522, 0.7105, 0.8144], ["O", 0.3657, 0.7237, 0.6977], ["O", 0.84, 0.1748, 0.6067], ["O", 0.9594, 0.6692, 0.9137], ["O", 0.5028, 0.0148, 0.9627], ["Sc", 0.4978, 0.3261, 0.9436], ["Sc", 0.0131, 0.3542, 0.6269], ["O", 0.5225, 0.2136, 0.6544], ["O", 0.836, 0.672, 0.6064], ["Sc", 0.1792, 0.2942, 0.6769], ["O", 0.3662, 0.838, 0.9123], ["O", 0.8481, 0.6612, 0.9622], ["O", 0.1236, 0.696, 0.7134], ["O", 0.0092, 0.2506, 0.8616], ["O", 0.8236, 0.3519, 0.911], ["O", 0.973, 0.8365, 0.7043], ["O", 0.0171, 0.5101, 0.9613], ["Ba", 0.522, 0.4272, 0.7503], ["O", 0.73, 0.9183, 0.7674], ["Sc", 0.5186, 0.9348, 0.8865], ["Sc", 0.8663, 0.639, 0.8354], ["Sc", 0.0149, 0.1083, 0.8386], ["O", 0.8521, 0.3493, 0.6495], ["O", 0.6806, 0.3429, 0.9612], ["Sc", 0.3314, 0.8503, 0.7229], ["Sc", 0.5121, 0.6719, 0.6917], ["Ba", 0.0735, 0.2584, 0.7449], ["O", 0.7042, 0.5439, 0.6569], ["Ba", 0.3153, 0.1457, 0.6213], ["O", 0.282, 0.0136, 0.8101], ["O", 0.6882, 0.8513, 0.9603], ["O", 0.3321, 0.6502, 0.6054]]}, "structure_after_r2scan": {"lattice_angstrom": [[9.567, 5.524, 0.0], [-9.567, 5.524, 0.0], [0.0, 0.0, 49.416]], "sites_fractional": [["Ga", 0.0002, 0.5019, 0.5689], ["Ga", 0.1663, 0.8337, 0.5687], ["Ga", 0.9978, 0.9979, 0.5674], ["Ga", 0.167, 0.3359, 0.5686], ["Ga", 0.3316, 0.6643, 0.5691], ["Ga", 0.3355, 0.1682, 0.5571], ["Ga", 0.5001, 0.5035, 0.5689], ["Ga", 0.6656, 0.8345, 0.569], ["Ga", 0.5023, 0.0041, 0.5692], ["Ga", 0.6713, 0.3364, 0.5695], ["Ga", 0.8314, 0.6658, 0.5683], ["Ga", 0.833, 0.1683, 0.5685], ["N", 0.1669, 0.6679, 0.5554], ["N", 0.3345, 0.9995, 0.554], ["N", 0.1657, 0.1673, 0.5546], ["N", 0.3334, 0.499, 0.5547], ["N", 0.4988, 0.8349, 0.556], ["N", 0.504, 0.3375, 0.5551], ["N", 0.6663, 0.6682, 0.5552], ["N", 0.8327, 0.0015, 0.555], ["N", 0.6679, 0.1694, 0.5551], ["N", 0.834, 0.5018, 0.5549], ["N", 0.9987, 0.8323, 0.5548], ["N", 0.0003, 0.3341, 0.5552], ["Ga", 0.1666, 0.6661, 0.516], ["Ga", 0.3336, 0.9961, 0.5143], ["Ga", 0.1631, 0.167, 0.5144], ["Ga", 0.3334, 0.5003, 0.5157], ["Ga", 0.4999, 0.8331, 0.5163], ["Ga", 0.5048, 0.3381, 0.5147], ["Ga", 0.6672, 0.6676, 0.5158], ["Ga", 0.8323, 0.0001, 0.5157], ["Ga", 0.6671, 0.1671, 0.5159], ["Ga", 0.8341, 0.5007, 0.5158], ["Ga", 0.9994, 0.8324, 0.5156], ["Ga", 0.9995, 0.3336, 0.5158], ["N", 0.0, 0.5, 0.5023], ["N", 0.1667, 0.8333, 0.5023], ["N", 0.0, 0.0, 0.5023], ["N", 0.1667, 0.3333, 0.5023], ["N", 0.3333, 0.6667, 0.5023], ["N", 0.3333, 0.1667, 0.5023], ["N", 0.5, 0.5, 0.5023], ["N", 0.6667, 0.8333, 0.5023], ["N", 0.5, 0.0, 0.5023], ["N", 0.6667, 0.3333, 0.5023], ["N", 0.8333, 0.6667, 0.5023], ["N", 0.8333, 0.1667, 0.5023], ["Ga", 0.0, 0.5, 0.4627], ["Ga", 0.1667, 0.8333, 0.4627], ["Ga", 0.0, 0.0, 0.4627], ["Ga", 0.1667, 0.3333, 0.4627], ["Ga", 0.3333, 0.6667, 0.4627], ["Ga", 0.3333, 0.1667, 0.4627], ["Ga", 0.5, 0.5, 0.4627], ["Ga", 0.6667, 0.8333, 0.4627], ["Ga", 0.5, 0.0, 0.4627], ["Ga", 0.6667, 0.3333, 0.4627], ["Ga", 0.8333, 0.6667, 0.4627], ["Ga", 0.8333, 0.1667, 0.4627], ["N", 0.1667, 0.6667, 0.4497], ["N", 0.3333, 1.0, 0.4497], ["N", 0.1667, 0.1667, 0.4497], ["N", 0.3333, 0.5, 0.4497], ["N", 0.5, 0.8333, 0.4497], ["N", 0.5, 0.3333, 0.4497], ["N", 0.6667, 0.6667, 0.4497], ["N", 0.8333, 1.0, 0.4497], ["N", 0.6667, 0.1667, 0.4497], ["N", 0.8333, 0.5, 0.4497], ["N", 0.0, 0.8333, 0.4497], ["N", 1.0, 0.3333, 0.4497], ["Ga", 0.1667, 0.6667, 0.4101], ["Ga", 0.3333, 1.0, 0.4101], ["Ga", 0.1667, 0.1667, 0.4101], ["Ga", 0.3333, 0.5, 0.4101], ["Ga", 0.5, 0.8333, 0.4101], ["Ga", 0.5, 0.3333, 0.4101], ["Ga", 0.6667, 0.6667, 0.4101], ["Ga", 0.8333, 1.0, 0.4101], ["Ga", 0.6667, 0.1667, 0.4101], ["Ga", 0.8333, 0.5, 0.4101], ["Ga", 0.0, 0.8333, 0.4101], ["Ga", 1.0, 0.3333, 0.4101], ["N", 0.0, 0.5, 0.3972], ["N", 0.1667, 0.8333, 0.3972], ["N", 0.0, 0.0, 0.3972], ["N", 0.1667, 0.3333, 0.3972], ["N", 0.3333, 0.6667, 0.3972], ["N", 0.3333, 0.1667, 0.3972], ["N", 0.5, 0.5, 0.3972], ["N", 0.6667, 0.8333, 0.3972], ["N", 0.5, 0.0, 0.3972], ["N", 0.6667, 0.3333, 0.3972], ["N", 0.8333, 0.6667, 0.3972], ["N", 0.8333, 0.1667, 0.3972], ["Ga", 0.0, 0.5, 0.3576], ["Ga", 0.1667, 0.8333, 0.3576], ["Ga", 0.0, 0.0, 0.3576], ["Ga", 0.1667, 0.3333, 0.3576], ["Ga", 0.3333, 0.6667, 0.3576], ["Ga", 0.3333, 0.1667, 0.3576], ["Ga", 0.5, 0.5, 0.3576], ["Ga", 0.6667, 0.8333, 0.3576], ["Ga", 0.5, 0.0, 0.3576], ["Ga", 0.6667, 0.3333, 0.3576], ["Ga", 0.8333, 0.6667, 0.3576], ["Ga", 0.8333, 0.1667, 0.3576], ["N", 0.1667, 0.6667, 0.3446], ["N", 0.3333, 1.0, 0.3446], ["N", 0.1667, 0.1667, 0.3446], ["N", 0.3333, 0.5, 0.3446], ["N", 0.5, 0.8333, 0.3446], ["N", 0.5, 0.3333, 0.3446], ["N", 0.6667, 0.6667, 0.3446], ["N", 0.8333, 1.0, 0.3446], ["N", 0.6667, 0.1667, 0.3446], ["N", 0.8333, 0.5, 0.3446], ["N", 0.0, 0.8333, 0.3446], ["N", 1.0, 0.3333, 0.3446], ["H", 0.3333, 1.0, 0.324], ["H", 0.1667, 0.1667, 0.324], ["H", 0.3333, 0.5, 0.324], ["H", 0.5, 0.8333, 0.324], ["H", 0.6667, 0.6667, 0.324], ["H", 0.6667, 0.1667, 0.324], ["H", 0.8333, 0.5, 0.324], ["H", 0.0, 0.8333, 0.324], ["H", 1.0, 0.3333, 0.324], ["Ga", 0.001, 0.4999, 0.9978], ["Ga", 0.1674, 0.8346, 0.9998], ["Ga", 0.9975, 0.997, 0.0], ["Ga", 0.1645, 0.3306, 0.0061], ["Ga", 0.3342, 0.6688, 0.0063], ["Ga", 0.3314, 0.1621, 0.9978], ["Ga", 0.504, 0.4993, 0.9981], ["Ga", 0.6703, 0.8335, 0.9967], ["Ga", 0.4998, 0.0013, 0.9992], ["Ga", 0.668, 0.3327, 0.9996], ["Ga", 0.832, 0.6636, 0.9992], ["Ga", 0.8286, 0.1619, 0.9993], ["N", 0.1658, 0.6655, 0.013], ["N", 0.333, 0.9998, 0.0132], ["N", 0.1672, 0.1652, 0.0127], ["N", 0.334, 0.4995, 0.0125], ["N", 0.5031, 0.834, 0.0123], ["N", 0.4987, 0.3303, 0.0122], ["N", 0.6661, 0.6662, 0.0122], ["N", 0.8326, 0.9987, 0.0131], ["N", 0.666, 0.1667, 0.0132], ["N", 0.835, 0.498, 0.0128], ["N", 0.9991, 0.8311, 0.0131], ["N", 0.9981, 0.332, 0.0124], ["Ga", 0.1644, 0.6667, 0.0528], ["Ga", 0.3336, 0.0004, 0.0521], ["Ga", 0.167, 0.1641, 0.0528], ["Ga", 0.3354, 0.5, 0.0535], ["Ga", 0.5035, 0.8362, 0.0525], ["Ga", 0.5, 0.3324, 0.0516], ["Ga", 0.6673, 0.6674, 0.0515], ["Ga", 0.8329, 0.9995, 0.052], ["Ga", 0.6665, 0.1672, 0.0522], ["Ga", 0.8329, 0.4998, 0.0519], ["Ga", 0.9993, 0.8325, 0.0522], ["Ga", 0.9973, 0.333, 0.0526], ["N", 0.0, 0.5, 0.0655], ["N", 0.1667, 0.8333, 0.0655], ["N", 0.0, 0.0, 0.0655], ["N", 0.1667, 0.3333, 0.0655], ["N", 0.3333, 0.6667, 0.0655], ["N", 0.3333, 0.1667, 0.0655], ["N", 0.5, 0.5, 0.0655], ["N", 0.6667, 0.8333, 0.0655], ["N", 0.5, 0.0, 0.0655], ["N", 0.6667, 0.3333, 0.0655], ["N", 0.8333, 0.6667, 0.0655], ["N", 0.8333, 0.1667, 0.0655], ["Ga", 0.0, 0.5, 0.1051], ["Ga", 0.1667, 0.8333, 0.1051], ["Ga", 0.0, 0.0, 0.1051], ["Ga", 0.1667, 0.3333, 0.1051], ["Ga", 0.3333, 0.6667, 0.1051], ["Ga", 0.3333, 0.1667, 0.1051], ["Ga", 0.5, 0.5, 0.1051], ["Ga", 0.6667, 0.8333, 0.1051], ["Ga", 0.5, 0.0, 0.1051], ["Ga", 0.6667, 0.3333, 0.1051], ["Ga", 0.8333, 0.6667, 0.1051], ["Ga", 0.8333, 0.1667, 0.1051], ["N", 0.1667, 0.6667, 0.1181], ["N", 0.3333, 1.0, 0.1181], ["N", 0.1667, 0.1667, 0.1181], ["N", 0.3333, 0.5, 0.1181], ["N", 0.5, 0.8333, 0.1181], ["N", 0.5, 0.3333, 0.1181], ["N", 0.6667, 0.6667, 0.1181], ["N", 0.8333, 1.0, 0.1181], ["N", 0.6667, 0.1667, 0.1181], ["N", 0.8333, 0.5, 0.1181], ["N", 0.0, 0.8333, 0.1181], ["N", 1.0, 0.3333, 0.1181], ["Ga", 0.1667, 0.6667, 0.1577], ["Ga", 0.3333, 1.0, 0.1577], ["Ga", 0.1667, 0.1667, 0.1577], ["Ga", 0.3333, 0.5, 0.1577], ["Ga", 0.5, 0.8333, 0.1577], ["Ga", 0.5, 0.3333, 0.1577], ["Ga", 0.6667, 0.6667, 0.1577], ["Ga", 0.8333, 1.0, 0.1577], ["Ga", 0.6667, 0.1667, 0.1577], ["Ga", 0.8333, 0.5, 0.1577], ["Ga", 0.0, 0.8333, 0.1577], ["Ga", 1.0, 0.3333, 0.1577], ["N", 0.0, 0.5, 0.1706], ["N", 0.1667, 0.8333, 0.1706], ["N", 0.0, 0.0, 0.1706], ["N", 0.1667, 0.3333, 0.1706], ["N", 0.3333, 0.6667, 0.1706], ["N", 0.3333, 0.1667, 0.1706], ["N", 0.5, 0.5, 0.1706], ["N", 0.6667, 0.8333, 0.1706], ["N", 0.5, 0.0, 0.1706], ["N", 0.6667, 0.3333, 0.1706], ["N", 0.8333, 0.6667, 0.1706], ["N", 0.8333, 0.1667, 0.1706], ["Ga", 0.0, 0.5, 0.2102], ["Ga", 0.1667, 0.8333, 0.2102], ["Ga", 0.0, 0.0, 0.2102], ["Ga", 0.1667, 0.3333, 0.2102], ["Ga", 0.3333, 0.6667, 0.2102], ["Ga", 0.3333, 0.1667, 0.2102], ["Ga", 0.5, 0.5, 0.2102], ["Ga", 0.6667, 0.8333, 0.2102], ["Ga", 0.5, 0.0, 0.2102], ["Ga", 0.6667, 0.3333, 0.2102], ["Ga", 0.8333, 0.6667, 0.2102], ["Ga", 0.8333, 0.1667, 0.2102], ["N", 0.1667, 0.6667, 0.2232], ["N", 0.3333, 1.0, 0.2232], ["N", 0.1667, 0.1667, 0.2232], ["N", 0.3333, 0.5, 0.2232], ["N", 0.5, 0.8333, 0.2232], ["N", 0.5, 0.3333, 0.2232], ["N", 0.6667, 0.6667, 0.2232], ["N", 0.8333, 1.0, 0.2232], ["N", 0.6667, 0.1667, 0.2232], ["N", 0.8333, 0.5, 0.2232], ["N", 0.0, 0.8333, 0.2232], ["N", 1.0, 0.3333, 0.2232], ["H", 0.3333, 1.0, 0.2438], ["H", 0.1667, 0.1667, 0.2438], ["H", 0.3333, 0.5, 0.2438], ["H", 0.5, 0.8333, 0.2438], ["H", 0.6667, 0.6667, 0.2438], ["H", 0.6667, 0.1667, 0.2438], ["H", 0.8333, 0.5, 0.2438], ["H", 0.0, 0.8333, 0.2438], ["H", 1.0, 0.3333, 0.2438], ["O", 0.7824, 0.6905, 0.8678], ["Sc", 0.0007, 0.8278, 0.9433], ["Sc", 0.331, 0.9665, 0.9367], ["O", 0.4916, 0.6475, 0.6517], ["Sc", 0.8595, 0.4967, 0.941], ["O", 0.5351, 0.7685, 0.8719], ["O", 0.3233, 0.1568, 0.9606], ["Sc", 0.7018, 0.0201, 0.7403], ["O", 0.6805, 0.8396, 0.6062], ["O", 0.1733, 0.8617, 0.6048], ["O", 0.7663, 0.4275, 0.836], ["O", 0.9992, 0.9979, 0.6045], ["Ba", 0.688, 0.2182, 0.8021], ["O", 0.9902, 0.1887, 0.9197], ["Sc", 0.2303, 0.9418, 0.847], ["O", 0.3351, 0.333, 0.6545], ["O", 0.6652, 0.3426, 0.7654], ["Sc", 0.6768, 0.764, 0.8476], ["Sc", 0.9739, 0.8204, 0.8863], ["O", 0.1656, 0.3317, 0.6058], ["O", 0.4769, 0.3914, 0.9079], ["O", 0.9948, 0.9915, 0.9633], ["Sc", 0.7959, 0.3621, 0.7356], ["Sc", 0.6597, 0.1565, 0.9394], ["O", 0.8802, 0.877, 0.9152], ["O", 0.8122, 0.2091, 0.7582], ["Sc", 0.1016, 0.8119, 0.6802], ["Sc", 0.2493, 0.0819, 0.7196], ["O", 0.6791, 0.3452, 0.6063], ["O", 0.1035, 0.1133, 0.7022], ["O", 0.9681, 0.3736, 0.7097], ["Sc", 0.8497, 0.0094, 0.9408], ["Sc", 0.5177, 0.0979, 0.6905], ["O", 0.0263, 0.0654, 0.7982], ["O", 0.2517, 0.172, 0.7548], ["O", 0.8344, 0.8468, 0.6492], ["Sc", 0.3333, 0.4923, 0.6277], ["O", 0.5519, 0.5124, 0.702], ["O", 0.9943, 0.6736, 0.6521], ["O", 0.9593, 0.1538, 0.6577], ["O", 0.9852, 0.4869, 0.6057], ["Ba", 0.5943, 0.3006, 0.8767], ["O", 0.0965, 0.0129, 0.8612], ["O", 0.1549, 0.9258, 0.9126], ["O", 0.6942, 0.2528, 0.7042], ["O", 0.5153, 0.9799, 0.7263], ["O", 0.6426, 0.0572, 0.663], ["Sc", 0.1495, 0.5278, 0.6951], ["Ba", 0.1945, 0.1755, 0.9062], ["O", 0.432, 0.2244, 0.7056], ["Sc", 0.8328, 0.8739, 0.7923], ["O", 0.4237, 0.006, 0.8621], ["O", 0.9636, 0.8184, 0.7732], ["Sc", 0.9908, 0.7393, 0.7385], ["Sc", 0.661, 0.671, 0.6295], ["Sc", 0.1572, 0.0011, 0.7798], ["O", 0.8382, 0.0723, 0.7098], ["O", 0.3052, 0.9432, 0.692], ["Sc", 0.6511, 0.1778, 0.63], ["Sc", 0.8311, 0.2166, 0.6833], ["O", 0.1702, 0.8403, 0.9633], ["Sc", 0.837, 0.503, 0.631], ["Ba", 0.3838, 0.825, 0.6394], ["O", 0.2397, 0.419, 0.7073], ["Sc", 0.9001, 0.9612, 0.6873], ["O", 0.1568, 0.4502, 0.6564], ["Ba", 0.1436, 0.6329, 0.8962], ["Ba", 0.6053, 0.6654, 0.9208], ["O", 0.4906, 0.4831, 0.962], ["Sc", 0.8481, 0.0041, 0.6257], ["Sc", 0.0043, 0.8312, 0.6262], ["O", 0.4922, 0.1494, 0.92], ["O", 0.2016, 0.908, 0.7447], ["Sc", 0.7597, 0.6365, 0.6944], ["O", 0.0581, 0.7431, 0.8549], ["O", 0.7021, 0.7847, 0.6978], ["O", 0.8014, 0.9472, 0.8323], ["O", 0.5011, 0.509, 0.606], ["O", 0.8081, 0.1473, 0.963], ["O", 0.6966, 0.0468, 0.9076], ["Sc", 0.5071, 0.3594, 0.6734], ["O", 0.5009, 0.0298, 0.6057], ["O", 0.1258, 0.9613, 0.6549], ["Sc", 0.8795, 0.2156, 0.8941], ["O", 0.8163, 0.5616, 0.727], ["O", 0.7317, 0.6883, 0.8148], ["O", 0.351, 0.706, 0.6982], ["O", 0.8318, 0.1648, 0.6064], ["O", 0.9472, 0.6589, 0.9139], ["O", 0.4974, 0.0093, 0.9629], ["Sc", 0.4889, 0.3182, 0.9434], ["Sc", 0.003, 0.3419, 0.6272], ["O", 0.5087, 0.1977, 0.654], ["O", 0.8276, 0.6623, 0.6062], ["Sc", 0.1664, 0.2795, 0.6771], ["O", 0.3623, 0.8286, 0.9137], ["O", 0.8418, 0.6534, 0.9625], ["O", 0.1088, 0.6803, 0.7131], ["O", 0.9844, 0.2324, 0.8601], ["O", 0.8087, 0.3384, 0.9118], ["O", 0.959, 0.8214, 0.7042], ["O", 0.0107, 0.5023, 0.9613], ["Ba", 0.5002, 0.4042, 0.7494], ["O", 0.714, 0.8992, 0.7673], ["Sc", 0.5088, 0.9217, 0.8867], ["Sc", 0.8513, 0.6242, 0.8356], ["Sc", 0.9973, 0.0904, 0.8382], ["O", 0.8408, 0.3368, 0.6494], ["O", 0.6732, 0.3371, 0.9613], ["Sc", 0.3164, 0.8338, 0.7229], ["Sc", 0.4992, 0.6566, 0.6918], ["Ba", 0.055, 0.2388, 0.7448], ["O", 0.694, 0.5309, 0.6566], ["Ba", 0.3015, 0.134, 0.6216], ["O", 0.2645, 0.9946, 0.8101], ["O", 0.6821, 0.8427, 0.9604], ["O", 0.325, 0.6413, 0.6054]]}, "definitions": "The barrier for holes is the channel's valence edge less the insulator's, and that for electrons is the insulator's conduction edge less the channel's. By our own rule, the glass's valence edge passes over one filled level for every 20 anions, which in oxides usually puts it 0.2 to 0.7 eV under the highest, and with nitrogen can put it further. Its conduction edge passes over up to as many empty levels that are spread over fewer than ten atoms.", "run_times": ["r²SCAN and HSE06 on the channel's crystal (4 atoms): 11 s on 16 vCPUs (Intel Xeon).", "melt, quench and vibrations of the glass with PET-MAD, 6 runs (108 atoms): 1,109 to 1,247 s each on 4 vCPUs (Intel Xeon).", "r²SCAN relaxation of the glass in the DFT code, 6 runs (108 atoms): 198 to 375 s each on 16 vCPUs (AMD EPYC, Intel Xeon).", "levels of the glass in the DFT code, once with HSE06 and twice with dielectric-dependent PBE0, 6 runs (108 atoms): 497 to 1,147 s each on 16 vCPUs (Intel Xeon).", "melt and quench of the insulator on the channel with PET-MAD, 10 runs (285 atoms): 756 to 1,455 s each on 16 vCPUs (AMD EPYC, Intel Xeon).", "r²SCAN relaxation of the stack in the DFT code, 10 runs (375 atoms): 367 to 1,126 s each on 16 vCPUs (AMD EPYC, Intel Xeon)."]}